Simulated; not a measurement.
{"series": "Al adatoms at a close-packed step of metals' bcc (110) faces", "what_changes": "the substrate's metal", "about": "These values are gathered from the members' own records, and the series may have further members that aren't given here. A pair of members is compared in the methods that have both. The methods disagree on it if two put it in opposite orders, each by more than any stated margin, and it's otherwise too close to tell if one is within that margin. Signs are counted likewise. A percentage is null where the mean size is within the margin. Agreement between methods doesn't show that they're right.", "quantities": [{"quantity": "barrier for hopping along the step's foot, in eV", "methods_and_checks": ["Plane-wave PAW in the DFT code. Sites and paths were searched on a learned potential that was corrected to each member's first method, and were converged in every semilocal one, while any hybrid's values are single points. The steps lie only four to six rows apart, and wider terraces weren't tried. That, the slab's thinness and its k-mesh can each move a small value by a large part of itself. A barrier for hopping is the highest saddle on the lowest route that was found from the adatom's lowest site to a copy of it, less that site's energy. Against 5 measured barriers along steps, r²SCAN+rVV10's median error is 35% (0.27 eV), and against 10 measured Ehrlich–Schwoebel barriers it is 0.15 eV (120% of their mean size), with 0.68 eV the worst. PBEsol's are 39% and 136%, and RPBE's 30% and 98%. Always guessing the median measured value would err by 18% and 0.05 eV (44%), so both miss our marks. It was noticed afterwards that one measured descent probably counts from a trap at the step's brink. Counted so, r²SCAN+rVV10's median error falls to 0.10 eV (85%), which still misses. Real steps have kinks, at which descent can be easier."], "members": [{"member": "V(110)", "note": "Its own record lists a doubt.", "PBEsol": 0.249, "r²SCAN+rVV10": 0.257, "RPBE": 0.227}, {"member": "Fe(110)", "note": "Its own record lists a doubt.", "RPBE": 0.23, "r²SCAN+rVV10": 0.249}, {"member": "Nb(110)", "note": "Its own record lists a doubt.", "PBEsol": 0.401, "r²SCAN+rVV10": 0.414, "RPBE": 0.383}, {"member": "Mo(110)", "note": "Its own record lists a doubt.", "r²SCAN+rVV10": 0.504, "PBEsol": 0.47, "RPBE": 0.446}, {"member": "Ta(110)", "note": "Its own record lists a doubt.", "PBEsol": 0.383, "r²SCAN+rVV10": 0.397, "RPBE": 0.355}, {"member": "W(110)", "note": "Its own record lists a doubt.", "r²SCAN+rVV10": 0.557, "PBEsol": 0.514, "RPBE": 0.486}], "agreement": {"margin": 0.02, "RPBE against r²SCAN+rVV10": {"on_each_member's_sign": {"agree": 6, "disagree": 0}, "on_each_pair's_order": {"agree": 13, "disagree": 0, "too_close_to_tell": 2}, "mean_difference": -0.0418, "mean_absolute_difference_as_percent_of_the_mean_size": 10.6, "mean_absolute_difference_in_changes_between_members_as_percent_of_their_mean_size": 15.4}, "PBEsol against r²SCAN+rVV10": {"on_each_member's_sign": {"agree": 5, "disagree": 0}, "on_each_pair's_order": {"agree": 9, "disagree": 0, "too_close_to_tell": 1}, "mean_difference": -0.0224, "mean_absolute_difference_as_percent_of_the_mean_size": 5.3, "mean_absolute_difference_in_changes_between_members_as_percent_of_their_mean_size": 12.9}}}, {"quantity": "Ehrlich–Schwoebel barrier, by a hop, in eV", "methods_and_checks": ["Plane-wave PAW in the DFT code. Sites and paths were searched on a learned potential that was corrected to each member's first method, and were converged in every semilocal one, while any hybrid's values are single points. The steps lie only four to six rows apart, and wider terraces weren't tried. That, the slab's thinness and its k-mesh can each move a small value by a large part of itself. An Ehrlich–Schwoebel barrier is the descent's saddle less that of the terrace's hop. Against 5 measured barriers along steps, r²SCAN+rVV10's median error is 35% (0.27 eV), and against 10 measured Ehrlich–Schwoebel barriers it is 0.15 eV (120% of their mean size), with 0.68 eV the worst. PBEsol's are 39% and 136%, and RPBE's 30% and 98%. Always guessing the median measured value would err by 18% and 0.05 eV (44%), so both miss our marks. It was noticed afterwards that one measured descent probably counts from a trap at the step's brink. Counted so, r²SCAN+rVV10's median error falls to 0.10 eV (85%), which still misses. Real steps have kinks, at which descent can be easier."], "members": [{"member": "V(110)", "note": "Its own record lists a doubt.", "PBEsol": 0.887, "r²SCAN+rVV10": 1.07, "RPBE": 0.867}, {"member": "Fe(110)", "note": "Its own record lists a doubt.", "RPBE": 0.752, "r²SCAN+rVV10": 0.92}, {"member": "Nb(110)", "note": "Its own record lists a doubt.", "PBEsol": 0.597, "r²SCAN+rVV10": 0.683, "RPBE": 0.548}, {"member": "Mo(110)", "note": "Its own record lists a doubt.", "r²SCAN+rVV10": 0.697, "PBEsol": 0.663, "RPBE": 0.591}, {"member": "Ta(110)", "note": "Its own record lists a doubt.", "PBEsol": 0.526, "r²SCAN+rVV10": 0.575, "RPBE": 0.451}, {"member": "W(110)", "note": "Its own record lists a doubt.", "r²SCAN+rVV10": 0.524, "PBEsol": 0.517, "RPBE": 0.438}], "agreement": {"margin": 0.02, "RPBE against r²SCAN+rVV10": {"on_each_member's_sign": {"agree": 6, "disagree": 0}, "on_each_pair's_order": {"agree": 13, "disagree": 0, "too_close_to_tell": 2}, "mean_difference": -0.137, "mean_absolute_difference_as_percent_of_the_mean_size": 18.4, "mean_absolute_difference_in_changes_between_members_as_percent_of_their_mean_size": 20.7}, "PBEsol against r²SCAN+rVV10": {"on_each_member's_sign": {"agree": 5, "disagree": 0}, "on_each_pair's_order": {"agree": 8, "disagree": 0, "too_close_to_tell": 2}, "mean_difference": -0.0718, "mean_absolute_difference_as_percent_of_the_mean_size": 10.1, "mean_absolute_difference_in_changes_between_members_as_percent_of_their_mean_size": 33.3}}}, {"quantity": "Ehrlich–Schwoebel barrier, by exchange, in eV", "methods_and_checks": ["Plane-wave PAW in the DFT code. Sites and paths were searched on a learned potential that was corrected to each member's first method, and were converged in every semilocal one, while any hybrid's values are single points. The steps lie only four to six rows apart, and wider terraces weren't tried. That, the slab's thinness and its k-mesh can each move a small value by a large part of itself. An Ehrlich–Schwoebel barrier is the descent's saddle less that of the terrace's hop. Against 5 measured barriers along steps, r²SCAN+rVV10's median error is 35% (0.27 eV), and against 10 measured Ehrlich–Schwoebel barriers it is 0.15 eV (120% of their mean size), with 0.68 eV the worst. PBEsol's are 39% and 136%, and RPBE's 30% and 98%. Always guessing the median measured value would err by 18% and 0.05 eV (44%), so both miss our marks. It was noticed afterwards that one measured descent probably counts from a trap at the step's brink. Counted so, r²SCAN+rVV10's median error falls to 0.10 eV (85%), which still misses. Real steps have kinks, at which descent can be easier."], "members": [{"member": "V(110)", "note": "Its own record lists a doubt.", "PBEsol": 0.044, "RPBE": 0.033}, {"member": "Fe(110)", "note": "Its own record lists a doubt.", "RPBE": 0.181, "r²SCAN+rVV10": 0.257}, {"member": "Nb(110)", "note": "Its own record lists a doubt.", "PBEsol": 0.128, "r²SCAN+rVV10": 0.025, "RPBE": 0.073}, {"member": "Mo(110)", "note": "Its own record lists a doubt.", "r²SCAN+rVV10": 0.77, "PBEsol": 0.744, "RPBE": 0.703}, {"member": "Ta(110)", "note": "Its own record lists a doubt.", "PBEsol": 0.158, "r²SCAN+rVV10": 0.024, "RPBE": 0.049}]}, {"quantity": "energy at the step's foot, from the terrace, in eV", "methods_and_checks": ["Plane-wave PAW in the DFT code. Sites and paths were searched on a learned potential that was corrected to each member's first method, and were converged in every semilocal one, while any hybrid's values are single points. The steps lie only four to six rows apart, and wider terraces weren't tried. That, the slab's thinness and its k-mesh can each move a small value by a large part of itself. It is negative where the step's foot binds the adatom more strongly than the terrace does. It wasn't checked against measurements."], "members": [{"member": "V(110)", "note": "Its own record lists a doubt.", "PBEsol": -0.954, "RPBE": -0.784}, {"member": "Fe(110)", "note": "Its own record lists a doubt.", "RPBE": -0.616, "r²SCAN+rVV10": -0.541}, {"member": "Nb(110)", "note": "Its own record lists a doubt.", "PBEsol": -1.066, "r²SCAN+rVV10": -1.075, "RPBE": -0.974}, {"member": "Mo(110)", "note": "Its own record lists a doubt.", "r²SCAN+rVV10": -0.849, "PBEsol": -0.856, "RPBE": -0.752}, {"member": "Ta(110)", "note": "Its own record lists a doubt.", "PBEsol": -0.891, "RPBE": -0.783}, {"member": "W(110)", "note": "Its own record lists a doubt.", "r²SCAN+rVV10": -0.767, "PBEsol": -0.775, "RPBE": -0.664}]}, {"quantity": "adsorption energy at the step's foot, in eV", "methods_and_checks": ["Plane-wave PAW in the DFT code. Sites and paths were searched on a learned potential that was corrected to each member's first method, and were converged in every semilocal one, while any hybrid's values are single points. The steps lie only four to six rows apart, and wider terraces weren't tried. That, the slab's thinness and its k-mesh can each move a small value by a large part of itself. An adsorption energy is from the clean slab and the free atom, and is negative where the atom binds. Against 26 measured adsorption energies of metal atoms, nearly all on metals, r²SCAN+rVV10's median error is 26% (0.53 eV; always guessing the measured median gives 15%), and it binds too strongly in 21. That misses our mark of 10%."], "members": [{"member": "V(110)", "note": "Its own record lists a doubt.", "PBEsol": -4.717, "r²SCAN+rVV10": -4.413, "RPBE": -3.961}, {"member": "Fe(110)", "note": "Its own record lists a doubt.", "RPBE": -4.08, "r²SCAN+rVV10": -4.655}, {"member": "Nb(110)", "note": "Its own record lists a doubt.", "PBEsol": -4.676, "r²SCAN+rVV10": -4.698, "RPBE": -3.973}, {"member": "Mo(110)", "note": "Its own record lists a doubt.", "r²SCAN+rVV10": -5.025, "PBEsol": -5.025, "RPBE": -4.246}, {"member": "Ta(110)", "note": "Its own record lists a doubt.", "PBEsol": -4.72, "r²SCAN+rVV10": -4.792, "RPBE": -4.016}, {"member": "W(110)", "note": "Its own record lists a doubt.", "r²SCAN+rVV10": -5.074, "PBEsol": -5.069, "RPBE": -4.275}], "agreement": {"margin": 0.02, "all methods": {"on_each_member's_sign": {"agree": 6, "disagree": 0}, "on_each_pair's_order": {"agree": 11, "disagree": 3, "too_close_to_tell": 1}}, "RPBE against r²SCAN+rVV10": {"on_each_member's_sign": {"agree": 6, "disagree": 0}, "on_each_pair's_order": {"agree": 12, "disagree": 2, "too_close_to_tell": 1}, "mean_difference": 0.684, "mean_absolute_difference_as_percent_of_the_mean_size": 14.3, "mean_absolute_difference_in_changes_between_members_as_percent_of_their_mean_size": 53.2}, "PBEsol against r²SCAN+rVV10": {"on_each_member's_sign": {"agree": 5, "disagree": 0}, "on_each_pair's_order": {"agree": 8, "disagree": 1, "too_close_to_tell": 1}, "mean_difference": -0.041, "mean_absolute_difference_as_percent_of_the_mean_size": 1.7, "mean_absolute_difference_in_changes_between_members_as_percent_of_their_mean_size": 46.9}}}]}